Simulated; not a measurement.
{"formula": "C22H24CuN14O6", "space_group": "P-1", "property": "relaxed structure and formation energy", "method": {"name": "r²SCAN+rVV10", "program": "dft", "known_error": "On molecular and organic crystals with hydrogen in our tests, none with a Hubbard U, it put 14 formation energies 0.1 eV per atom below their measured enthalpies, and made volumes 5% too small, on average. Its competing phases and elements may have used any of our builds. Put on one zero, their energies agreed within 0.13 meV per atom in nine of ten, but about one magnetic run in fifty ended in another state."}, "notes": ["The hull is built from a list of measured and predicted phases of these elements, in the same method. Most of those were relaxed by a learned potential and then loosely by DFT, which in a few left the potential's cell as it was.", "In our tests the cohesive energies of 22 transition metals missed by 0.4 eV per atom on average, and a compound carries its elements' errors in proportion.", "The formation energy leaves out zero-point energy, which matters with so much hydrogen.", "The cohesive energy is relative to free atoms, and not to free molecules.", "An organic compound can lie far above the hull and still keep, since its bonds change only over high barriers.", "The groups are judged by their atoms' distances, and leave out bonds to metals.", "A label such as C1 counts that element's sites, in the structure's order.", "The formation energy is relative to fcc Cu, graphite, O₂ molecules, N₂ molecules and H₂ molecules.", "Our list of phases has no other structure of this formula, so none was compared.", "r²SCAN binds monovalent Cu in oxides too weakly against divalent Cu and the metal, by about 0.1 eV for each Cu atom in our test against measurement. So it makes Cu₂O unstable against CuO and Cu, though the real one is stable.", "Without a U, the gap in r²SCAN+rVV10 of a compound with moments on an open d shell can be several times too narrow.", "r²SCAN+rVV10 can choose the wrong magnetic order, or give one to a crystal that really has none."], "caution": "Some of these results are doubtful; see the notes after them.", "values": {"formation_energy_eV_per_atom": -0.189, "energy_above_hull_meV_per_atom": 224, "cohesive_energy_eV_per_atom": 4.88, "band_gap_eV": 1.9, "gap_is_direct": false, "least_direct_gap_eV": 2.33, "density_g_per_cm3": 1.69, "volume_Å3_per_atom": 9.43, "magnetic_order": "ferromagnetic", "kind_of_order_is_decided_in_this_method": false, "net_moment_μB_per_formula_unit": 1.0, "covalent_groups_of_non_metals_per_formula_unit": {"C9H7N7": 2, "C2H3O2": 2, "H2O": 2}, "dimensions_of_bonding": 0, "is_polar": false, "nearest_neighbours_Å": {"O–H": 0.97, "C–H": 1.08, "C–O": 1.25, "C–N": 1.31, "Cu–O": 1.96}, "neighbours": {"Cu": "4 O (2 at 1.96 and 2 at 2.76 Å) and 2 N at 1.97 Å [CuO₂N₂ square]", "C1, C2, C5 and C6": "1 H at 1.08 Å and 2 N at 1.31 to 1.37 Å (N–C–N 108 to 115°)", "C3": "2 O at 1.25 and 1.29 Å (122° apart) and 1 C at 1.50 Å", "C4": "3 H at 1.09 Å and 1 C at 1.50 Å", "C7 and C8": "2 N at 1.32 to 1.41 Å and 1 C at 1.39 Å", "C9, C10 and C11": "1 H at 1.08 Å and 2 C at 1.39 Å (C–C–C 116 to 121°)", "O1": "1 C at 1.29 Å and 1 Cu at 1.96 Å (C–O–Cu 111°)", "O2": "1 C at 1.25 Å and 1 Cu at 2.76 Å (C–O–Cu 74°)", "O3": "2 H at 0.97 and 0.98 Å (105° apart)", "N1": "2 C at 1.33 and 1.37 Å (105° apart) and 1 Cu at 1.97 Å", "N2 and N6": "2 C at 1.34 to 1.41 Å and 1 N at 1.36 Å", "N3 and N7": "1 C at 1.31 to 1.32 Å and 1 N at 1.36 Å (C–N–N 102 to 103°)", "N4 and N5": "2 C at 1.32 to 1.37 Å (103 to 117° apart)", "H1, H2, H3, H4, H5, H6, H8, H9, H10 and H11": "1 C at 1.08 to 1.09 Å", "H7 and H12": "1 O at 0.97 to 0.98 Å, facing 1 O at 1.80 to 1.97 Å (O–H···O 157 to 174°)"}, "shortest_distances_of_other_pairs_Å": {"Cu–C": 2.7}, "lowest_mixture_of_other_formulas": [{"formula": "NH4CH2O2N", "space_group": "Ibam", "share_of_atoms": 0.492, "formation_energy_eV_per_atom": -0.731, "structure_is_from": "the Materials Project"}, {"formula": "C", "share_of_atoms": 0.239}, {"formula": "C3H6N6", "space_group": "P2_1/c", "share_of_atoms": 0.224, "formation_energy_eV_per_atom": -0.23}, {"formula": "N2", "space_group": "P4_2/mnm", "share_of_atoms": 0.03, "formation_energy_eV_per_atom": -0.047, "structure_is_from": "the Materials Project"}, {"formula": "Cu", "share_of_atoms": 0.015}], "energy_above_that_mixture_meV_per_atom": 224}, "structure": {"cell": {"a": 6.535, "b": 9.108, "c": 10.895, "alpha": 92.36, "beta": 100.63, "gamma": 96.59}, "sites": [["Cu", "1a", 0, 0, 0], ["C", "2i", 0.1649, 0.2867, 0.9172], ["C", "2i", 0.165, 0.309, 0.1127], ["C", "2i", 0.1918, 0.9753, 0.2389], ["C", "2i", 0.2384, 0.0047, 0.3785], ["C", "2i", 0.2422, 0.4292, 0.5166], ["C", "2i", 0.2526, 0.5794, 0.3754], ["C", "2i", 0.2725, 0.5483, 0.8882], ["C", "2i", 0.2896, 0.6174, 0.6939], ["C", "2i", 0.3284, 0.6909, 0.9426], ["C", "2i", 0.3458, 0.7657, 0.7346], ["C", "2i", 0.3652, 0.8008, 0.8618], ["O", "2i", 0.0156, 0.0123, 0.1818], ["O", "2i", 0.3165, 0.9215, 0.1813], ["O", "2i", 0.2925, 0.1238, 0.6857], ["N", "2i", 0.126, 0.2083, 0.0121], ["N", "2i", 0.2238, 0.4278, 0.9601], ["N", "2i", 0.2246, 0.4441, 0.0846], ["N", "2i", 0.2327, 0.4317, 0.3948], ["N", "2i", 0.2531, 0.5101, 0.7681], ["N", "2i", 0.2667, 0.5701, 0.5673], ["N", "2i", 0.2744, 0.6676, 0.477], ["H", "2i", 0.1045, 0.9623, 0.419], ["H", "2i", 0.1608, 0.2475, 0.8218], ["H", "2i", 0.1482, 0.2836, 0.2064], ["H", "2i", 0.2355, 0.3331, 0.5715], ["H", "2i", 0.2526, 0.6216, 0.2841], ["H", "2i", 0.2663, 0.1245, 0.4001], ["H", "2i", 0.2011, 0.0534, 0.7217], ["H", "2i", 0.3382, 0.7157, 0.0416], ["H", "2i", 0.3748, 0.9541, 0.4208], ["H", "2i", 0.3713, 0.8484, 0.6689], ["H", "2i", 0.4107, 0.9147, 0.8981], ["H", "2i", 0.4342, 0.1137, 0.7304]], "relaxed_in": "r²SCAN+rVV10", "before_relaxation": {"source": "a measured one from the Crystallography Open Database", "space_group": "P-1", "cell": {"a": 6.867, "b": 9.304, "c": 10.935, "alpha": 93.4, "beta": 102.42, "gamma": 97.11}, "sites": [["Cu", "1a", 0, 0, 0], ["C", "2i", 0.1529, 0.2852, 0.9226], ["C", "2i", 0.1593, 0.3094, 0.116], ["C", "2i", 0.1845, 0.9846, 0.2373], ["C", "2i", 0.2283, 0.0058, 0.3782], ["C", "2i", 0.2399, 0.4265, 0.5248], ["C", "2i", 0.2526, 0.5724, 0.3902], ["C", "2i", 0.2671, 0.5409, 0.898], ["C", "2i", 0.2884, 0.6074, 0.7079], ["C", "2i", 0.3295, 0.6789, 0.9557], ["C", "2i", 0.3498, 0.7517, 0.7531], ["C", "2i", 0.3704, 0.7852, 0.8786], ["O", "2i", 0.0137, 0.0134, 0.1798], ["O", "2i", 0.3065, 0.9434, 0.1809], ["O", "2i", 0.3073, 0.1234, 0.7], ["N", "2i", 0.1145, 0.2087, 0.015], ["N", "2i", 0.215, 0.4233, 0.9667], ["N", "2i", 0.2193, 0.4401, 0.0918], ["N", "2i", 0.2315, 0.4291, 0.4041], ["N", "2i", 0.2458, 0.5027, 0.7773], ["N", "2i", 0.266, 0.5618, 0.5795], ["N", "2i", 0.2767, 0.6587, 0.4922], ["H", "2i", 0.1148, 0.9614, 0.4073], ["H", "2i", 0.1387, 0.2482, 0.8398], ["H", "2i", 0.1478, 0.2863, 0.1959], ["H", "2i", 0.2293, 0.3426, 0.5664], ["H", "2i", 0.25, 0.6079, 0.3123], ["H", "2i", 0.2534, 0.1079, 0.4047], ["H", "2i", 0.27, 0.065, 0.737], ["H", "2i", 0.3434, 0.6995, 0.0416], ["H", "2i", 0.3448, 0.9615, 0.4127], ["H", "2i", 0.3758, 0.8227, 0.7001], ["H", "2i", 0.4124, 0.8809, 0.9127], ["H", "2i", 0.442, 0.126, 0.735]]}}, "measured": ["The calculation began from the structure of COD 7012780 (Yoo et al., Dalton Transactions, 2003, doi:10.1039/b301082a)."], "notes_on_the_results": {"notes": ["DFT reaches this structure both by itself and after a learned potential has taken the relaxation's first steps. No distortion of lower symmetry was looked for, except any that an order of spins or orbitals brings, so the crystal may be unstable against one.", "The lowest orders that were compared lie within 1 meV per magnetic atom of each other, so in this method the crystal would order only below about 10 K, if at all, unless other pairs of spins couple more strongly.", "Its volume ends 6% smaller than in the measured structure from which it began. The calculation leaves out thermal and zero-point expansion.", "The strongest bonds, judged by their lengths, form separate CuC₂₂O₄N₁₄H₂₀ and H₂O groups, and the shortest contact between those is O–H at 1.80 Å. Between atoms other than H it is O–O at 2.78 Å.", "The magnetic order is undecided, since the lowest states are too close to rank with confidence.", "The band gap runs from the top of the valence bands at the zone-boundary point k = (0, 0, 0.5) in the majority spin to the bottom of the conduction bands at the zone-boundary point k = (0, 0.5, 0) in the other. The least direct gap within one spin lies at the zone-boundary point k = (0.5, −0.5, 0). Here k is in the reciprocal axes of the conventional cell."]}, "run_times": {"relaxation_and_ground_state": ["The learned potential PET-MAD, first guess at the structure, which DFT may not use (67 atoms): 49 s on 4 vCPUs (AMD EPYC).", "r²SCAN+rVV10 single point, 15 runs: from 7 s (67 atoms, 16 k-points, light settings) to 26 s (67 atoms, 16 k-points, spin-polarised) on 16 vCPUs, summing to 4.5 min.", "r²SCAN+rVV10 relaxation, 5 runs (spin-polarised): from 46 s (67 atoms, 72 k-points, 2 steps) to 85 s (67 atoms, 18 k-points, 15 steps) on 16 vCPUs, summing to 5.2 min.", "r²SCAN+rVV10 single point with band energies, 2 runs (67 atoms, 72 k-points, spin-polarised): 58 s (bands at 88 k-points) and 70 s (bands at 96 k-points) on 16 vCPUs (AMD EPYC).", "Together these used 3.2 vCPU-hours."]}}